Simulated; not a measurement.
{"formula": "BaNi2Ga", "space_group": "R-3m", "property": "electric field gradients and quadrupole couplings", "method": {"name": "r²SCAN", "program": "our DFT code", "known_error": "In our tests on 74 crystals, 83 quadrupole couplings of various elements lay typically 10% from the measured ones, and within 25% four times in five, though small ones can be far off."}, "notes": ["The gradients are for atoms at rest. Vzz is the tensor's principal value of largest size. A coupling is the size of eQVzz/h, for the isotope's tabulated quadrupole moment Q (Stone, IAEA, INDC(NDS)-0833, 2021).", "The gradient at Ni is less sure than the known error says. In our repeats of gradients over 0.3 × 10²¹ V/m² that passed our other checks, our DFT code's and VASP's sizes differed by over a quarter at 17 of 48 sites of Ni and 12 of 44 of Ir, against 4% of all others."], "caution": "Some of these results are doubtful; see the notes after them.", "values": {"sites": {"Ba": {"Vzz_1e21_V_per_m2": -19.3, "asymmetry": 0.0, "isotope": "137Ba", "quadrupole_coupling_size_MHz": 110, "highest_NQR_line_MHz": 55.1}, "Ni": {"Vzz_1e21_V_per_m2": 4.55, "asymmetry": 0.0, "isotope": "61Ni", "quadrupole_coupling_size_MHz": 17.8, "highest_NQR_line_MHz": 8.92}, "Ga": {"Vzz_1e21_V_per_m2": 13.2, "asymmetry": 0.0, "Vzz_axis": "along c", "isotope": "69Ga", "quadrupole_coupling_size_MHz": 54.4, "highest_NQR_line_MHz": 27.2}}}, "structure": {"cell": {"a": 4.184, "c": 16.451}, "sites": [["Ba", "3a", 0, 0, 0], ["Ni", "6c", 0, 0, 0.1828], ["Ga", "3b", 0, 0, 0.5]], "relaxed_in": "r²SCAN", "starting_structure": "a calculated one from the Open Quantum Materials Database"}, "ground_state": {"method": "r²SCAN", "program": "our DFT code", "energy_above_hull_meV_per_atom": 0, "magnetic_order": "none"}, "notes_on_the_results": {"notes": ["By Löwdin's projections, Ga's p orbital along the axis of Vzz holds 0.76 electrons, and the two across it 0.94 each on average. These counts move charge from anions to cations, so they compare only between sites with like neighbours, and to about 0.03 electron. In our tests an imbalance of under 0.2 electron followed the gradient poorly.", "At Ba and Ni, a coarser mesh of k-points may change the gradient by up to a quarter, or by 0.04 × 10²¹ V/m² where it is small."]}, "run_times": {"this_property": ["Our DFT code, r²SCAN single point with electric field gradients, 2 runs (4 atoms): 10 s (12,544 k-points) and 10 s (5,324 k-points) on 16 vCPUs (AMD EPYC).", "Our DFT code, r²SCAN single point (4 atoms, 2,560 k-points): 29 s on 4 vCPUs (AMD EPYC).", "Together these used 7.3 vCPU-minutes."]}}